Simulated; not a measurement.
{"material": "amorphous SiO₂/largely crystalline HfO₂ with an oxide layer of 75% Sr and 25% Tc", "family": "dipole layers between amorphous silica and largely crystalline hafnia", "design": {"dopant": "Tc", "codopant": "Sr", "share": 75}, "added_cations_1e14_per_cm2": {"Sr": 5.44, "Tc": 1.81}, "method": "Learned potentials made this structure. NEP89 quenched the two films, and PET-MAD relaxed them, and then, with every mass set to 25 u, melted the middle of the stack at 5000 K, held it at 3200 K for 4.5 ps, cooled it to 1400 K in 9 ps and then to 100 K, and relaxed it. r²SCAN at 500 eV (PAW, Γ point, dipole correction) then relaxed it for up to 12 steps, towards 0.12 eV/Å. Atoms tagged 0 stayed where the potentials put them, and those tagged 2 moved as one body. The undoped stacks' and crystalline oxides' values were calculated beforehand in the DFT code, with the same PAW files. A threshold shift is the vacuum step of a blank, which is the same stack with a layer of HfO₂, less this stack's. In trials with Tc alone, no chain of bonds joined the silica to the hafnia in 8 of 11 cells. The shift of such a cell is that of two separate faces with the oxide between them, and not of a bonded gate stack.", "check_against_measurements": "This method missed its check: for six elements, differences between mean shifts were 0.32 V off, where 0.25 was allowed and predicting no change gives 0.44. That supports a large change's direction, and not its size. The other quantities are unchecked. Measured with Sr alone, in other stacks: the most negative of five caps of unknown dose (Kirsch et al., Applied Physics Letters, 2008), whose shifts were 0.25 to 0.6 V in size (Sivasubramani et al., VLSI Symposium 2007). No measured shift was compared for Tc.", "limits": "There is no silicon channel, gate metal or fixed charge, and the layer was put at the interface by hand. The potentials have no explicit long-range electrostatics. PET-MAD's energies favour large dipoles more than r²SCAN's do, so it probably exaggerates differences between layers. The slab's free faces can set its gap. The melt's height is fixed by an assumed volume for each oxide, which the added thickness mostly repeats.", "note": "This is one small glass. Its step scatters from glass to glass by 0.6 to 1.2 V, depending on the layer, so only the mean of many is a prediction. A state's shares are as the DFT code divides it among the atoms, and another division would give other shares.", "zero_of_the_shifts": "The blank only adds HfO₂ to HfO₂, which should shift nothing, yet its vacuum step lies 0.26 ± 0.05 V from that of the stack with no layer, for an unknown cause. So the zero of these shifts is unsure by about that much, and those from the blank were mostly more negative than the measured ones.", "threshold_shift_of_all_cells_V": {"mean": -0.883, "standard_error": 0.09, "cells": 110, "mean_from_the_stack_with_no_layer": -0.602}, "r2SCAN": {"vacuum_step_hafnia_less_silica_eV": 0.441, "slab_gap_eV": 1.0, "highest_filled_state_shares": {"Si": 0.0, "O": 0.95, "Hf": 0.05, "Sr": 0.0, "Tc": 0.0}, "lowest_empty_state_shares": {"Si": 0.01, "O": 0.48, "Hf": 0.02, "Sr": 0.0, "Tc": 0.49}, "threshold_shift_V": -1.682, "largest_force_left_eV_per_angstrom": 0.743, "dopants": {"Sr": {"effective_coordination_number": 5.05, "oxygen_bond_angstrom": 2.532, "share_of_its_oxygens_on_Si": 0.52, "share_of_its_oxygens_on_Hf": 0.48}, "Tc": {"effective_coordination_number": 4.29, "oxygen_bond_angstrom": 1.752, "share_of_its_oxygens_on_Si": 0.11, "share_of_its_oxygens_on_Hf": 0.44}}, "Si_O_Si_bridges": 43, "oxygens_on_one_Si": 10, "O_O_bonds": 0}, "structure_from_the_learned_potentials": {"cell_angstrom": [10.5, 10.5, 30.0], "elements": "Si Si O O O O Si Si O Si Si Si O O Si O O O O O Si Si Si O Si Si O O Si Si O Si O O O O O Si Si O O O O O O O O O O O Si O Si O O O Si O O O Si O O O O O O O O Si Si O O O O O Hf Hf Hf O O O Hf O O O O O Hf O Hf O Hf O O O O Hf O O Hf O Hf Hf Hf O O Hf Hf O Hf O O O O O Hf O O O O O Hf Hf Hf O Hf O Hf O O O O O O Hf O O O O O Hf O Hf O O O Sr Sr Sr O O O Sr Sr O O O Tc Tc O O O O Sr", "tags": "111011101000100000101010100111110001000011100110010010100101111001100101112111111212122221212121122212221112112222121112212121122211112222221121111111111111111111111", "positions_angstrom": [[1.548, 0.648, 12.248], [7.83, 1.279, 9.145], [2.406, 5.777, 9.662], [2.651, 1.291, 7.256], [1.28, 9.951, 13.218], [2.739, 4.424, 14.819], [4.78, 9.957, 12.08], [8.625, 1.405, 6.146], [8.1, 7.639, 12.987], [2.862, 2.906, 7.186], [1.826, 6.92, 8.539], [10.411, 3.842, 6.096], [4.199, 9.881, 13.593], [6.499, 3.457, 7.42], [7.624, 4.631, 7.464], [4.256, 3.054, 6.265], [7.015, 5.874, 6.64], [8.949, 10.359, 5.724], [6.352, 9.529, 12.214], [7.37, 8.236, 5.598], [9.168, 0.847, 11.779], [3.783, 0.12, 7.293], [3.544, 4.584, 9.819], [3.461, 9.398, 6.262], [7.738, 8.666, 11.838], [7.291, 8.768, 8.804], [8.755, 1.414, 7.789], [6.054, 4.473, 16.235], [7.495, 4.258, 15.521], [6.637, 4.154, 9.913], [8.985, 9.747, 11.861], [3.485, 9.147, 14.912], [2.096, 7.242, 5.393], [6.136, 8.044, 7.914], [7.091, 1.838, 5.66], [5.092, 3.168, 13.063], [9.135, 4.276, 7.009], [0.604, 6.722, 5.88], [6.324, 7.329, 6.45], [3.176, 3.6, 8.645], [2.6, 1.824, 12.772], [8.217, 1.69, 12.722], [6.845, 2.52, 9.661], [7.843, 4.937, 9.027], [9.776, 2.42, 5.514], [7.527, 8.128, 10.284], [1.736, 8.31, 9.426], [1.421, 3.504, 6.679], [3.222, 7.095, 7.716], [6.92, 4.417, 11.496], [3.409, 7.758, 6.238], [8.639, 8.682, 7.845], [6.056, 4.54, 12.947], [4.869, 7.239, 5.729], [3.939, 8.995, 11.078], [10.0, 7.893, 5.615], [8.78, 8.806, 6.196], [1.985, 0.156, 10.716], [7.026, 10.352, 9.052], [5.17, 4.85, 9.644], [3.957, 2.427, 12.127], [5.481, 5.908, 13.405], [3.454, 3.648, 11.153], [5.224, 0.85, 7.069], [3.758, 9.966, 8.754], [0.205, 10.332, 17.077], [4.744, 1.053, 11.624], [0.204, 5.249, 5.26], [0.657, 6.54, 7.498], [2.804, 9.461, 9.98], [5.748, 2.313, 6.548], [8.996, 1.279, 10.233], [9.456, 5.379, 20.597], [6.758, 8.763, 18.182], [7.919, 2.426, 24.735], [5.336, 0.393, 19.362], [8.605, 9.254, 17.647], [4.57, 3.778, 20.622], [2.732, 7.192, 19.847], [4.075, 6.864, 18.531], [0.97, 2.537, 21.047], [2.669, 5.93, 24.729], [10.199, 7.756, 20.497], [10.36, 2.428, 24.678], [1.192, 6.312, 21.122], [7.921, 5.924, 24.73], [2.662, 9.429, 24.732], [10.314, 7.681, 22.721], [9.065, 7.677, 24.308], [3.57, 8.848, 20.546], [6.478, 9.425, 23.208], [8.479, 5.463, 15.912], [9.066, 0.674, 24.31], [1.021, 7.717, 19.015], [7.592, 4.172, 22.918], [4.797, 9.012, 15.884], [9.139, 9.993, 19.66], [3.812, 0.677, 24.308], [5.064, 0.676, 22.723], [7.594, 0.673, 22.922], [7.938, 4.128, 20.481], [5.065, 7.675, 22.721], [3.812, 7.678, 24.305], [3.815, 4.178, 24.309], [10.482, 0.779, 20.568], [6.809, 9.518, 21.171], [2.593, 7.864, 14.772], [1.229, 5.93, 23.202], [7.232, 0.698, 20.267], [7.432, 1.036, 18.26], [6.479, 5.924, 23.207], [7.593, 7.677, 22.92], [5.064, 4.176, 22.725], [10.316, 0.677, 22.722], [1.539, 0.649, 19.177], [10.361, 5.929, 24.675], [9.394, 5.902, 17.722], [8.868, 2.103, 20.478], [3.619, 2.125, 20.773], [2.342, 7.681, 22.914], [2.344, 0.68, 22.916], [0.78, 9.436, 21.139], [6.478, 2.423, 23.208], [5.642, 10.212, 17.328], [1.226, 9.43, 23.202], [7.978, 4.37, 18.49], [3.49, 0.271, 20.047], [10.357, 9.43, 24.677], [1.229, 2.429, 23.204], [2.667, 2.429, 24.734], [9.352, 7.763, 16.587], [8.815, 7.37, 19.042], [0.405, 4.744, 18.46], [6.44, 2.556, 21.027], [5.103, 9.425, 24.675], [9.066, 4.174, 24.305], [5.109, 2.425, 24.682], [5.111, 5.929, 24.681], [7.914, 9.426, 24.74], [2.343, 4.179, 22.918], [6.405, 5.38, 20.953], [6.598, 2.768, 17.579], [10.315, 4.175, 22.719], [0.844, 4.434, 20.333], [2.502, 10.342, 15.642], [7.448, 9.935, 16.074], [5.42, 1.552, 16.518], [9.326, 3.798, 12.421], [5.989, 7.613, 20.064], [0.215, 8.228, 14.348], [0.154, 1.502, 12.048], [7.387, 4.169, 13.888], [1.875, 2.142, 16.922], [6.696, 1.143, 14.416], [6.715, 7.436, 14.95], [0.143, 3.402, 14.686], [2.931, 4.91, 20.071], [0.722, 5.781, 16.131], [1.821, 0.49, 17.208], [1.086, 4.818, 14.752], [5.181, 3.62, 18.746], [3.418, 10.335, 17.95], [0.595, 5.668, 13.323], [7.932, 2.78, 15.994], [3.839, 4.971, 17.178]]}, "structure_after_r2SCAN": {"cell_angstrom": [10.5, 10.5, 30.0], "elements": "Si Si O O O O Si Si O Si Si Si O O Si O O O O O Si Si Si O Si Si O O Si Si O Si O O O O O Si Si O O O O O O O O O O O Si O Si O O O Si O O O Si O O O O O O O O Si Si O O O O O Hf Hf Hf O O O Hf O O O O O Hf O Hf O Hf O O O O Hf O O Hf O Hf Hf Hf O O Hf Hf O Hf O O O O O Hf O O O O O Hf Hf Hf O Hf O Hf O O O O O O Hf O O O O O Hf O Hf O O O Sr Sr Sr O O O Sr Sr O O O Tc Tc O O O O Sr", "tags": "111011101000100000101010100111110001000011100110010010100101111001100101112111111212122221212121122212221112112222121112212121122211112222221121111111111111111111111", "positions_angstrom": [[1.537, 0.614, 12.223], [7.87, 1.241, 9.155], [2.429, 5.769, 9.666], [2.651, 1.291, 7.256], [1.295, 9.886, 13.155], [3.062, 4.504, 14.273], [4.699, 9.786, 12.032], [8.625, 1.405, 6.146], [8.075, 7.456, 12.894], [2.862, 2.906, 7.186], [1.826, 6.92, 8.539], [10.411, 3.842, 6.096], [4.088, 9.628, 13.513], [6.499, 3.457, 7.42], [7.624, 4.631, 7.464], [4.256, 3.054, 6.265], [7.015, 5.874, 6.64], [8.949, 10.359, 5.724], [6.277, 9.373, 12.173], [7.37, 8.236, 5.598], [9.136, 0.815, 11.804], [3.783, 0.12, 7.293], [3.565, 4.556, 9.838], [3.461, 9.398, 6.262], [7.7, 8.568, 11.838], [7.291, 8.768, 8.804], [8.755, 1.414, 7.789], [6.075, 4.043, 16.35], [7.495, 3.869, 15.604], [6.681, 4.125, 9.939], [8.899, 9.712, 12.048], [3.309, 8.733, 14.687], [2.096, 7.242, 5.393], [6.136, 8.044, 7.914], [7.091, 1.838, 5.66], [5.165, 2.991, 13.006], [9.135, 4.276, 7.009], [0.604, 6.722, 5.88], [6.324, 7.329, 6.45], [3.176, 3.6, 8.645], [2.597, 1.767, 12.759], [8.155, 1.72, 12.644], [6.923, 2.5, 9.664], [7.843, 4.937, 9.027], [9.776, 2.42, 5.514], [7.568, 8.115, 10.26], [1.693, 8.317, 9.385], [1.421, 3.504, 6.679], [3.222, 7.095, 7.716], [6.989, 4.326, 11.523], [3.409, 7.758, 6.238], [8.639, 8.682, 7.845], [6.056, 4.402, 12.931], [4.869, 7.239, 5.729], [3.877, 8.865, 10.994], [10.0, 7.893, 5.615], [8.78, 8.806, 6.196], [1.982, 0.152, 10.681], [7.026, 10.352, 9.052], [5.2, 4.794, 9.68], [3.967, 2.32, 12.105], [5.351, 5.752, 13.218], [3.477, 3.561, 11.137], [5.224, 0.85, 7.069], [3.758, 9.966, 8.754], [0.04, 10.069, 16.858], [4.695, 0.894, 11.62], [0.204, 5.249, 5.26], [0.657, 6.54, 7.498], [2.771, 9.445, 9.942], [5.748, 2.313, 6.548], [9.042, 1.078, 10.213], [9.359, 4.398, 20.458], [6.695, 7.928, 17.588], [7.67, 1.321, 24.569], [5.216, -0.702, 19.237], [8.46, 8.82, 17.287], [4.488, 2.802, 20.431], [2.63, 6.228, 19.794], [3.991, 5.96, 18.492], [0.76, 1.506, 20.802], [2.42, 4.825, 24.562], [10.004, 6.556, 20.418], [10.112, 1.324, 24.512], [1.069, 5.232, 20.958], [7.672, 4.819, 24.564], [2.413, 8.324, 24.566], [10.065, 6.576, 22.555], [8.816, 6.573, 24.141], [3.291, 7.934, 20.467], [6.23, 8.32, 23.041], [8.652, 4.882, 16.066], [8.817, -0.43, 24.144], [0.884, 6.612, 18.825], [7.343, 3.067, 22.752], [4.589, 8.41, 15.648], [8.897, 9.267, 19.322], [3.564, -0.428, 24.142], [4.816, -0.429, 22.557], [7.345, -0.432, 22.756], [7.881, 3.03, 20.527], [4.816, 6.57, 22.555], [3.564, 6.574, 24.139], [3.566, 3.073, 24.143], [10.266, -0.248, 20.44], [6.7, 8.424, 20.952], [2.329, 7.544, 14.379], [0.98, 4.826, 23.036], [7.066, -0.33, 20.139], [7.188, 0.145, 18.035], [6.23, 4.82, 23.04], [7.344, 6.572, 22.754], [4.816, 3.071, 22.558], [10.067, -0.428, 22.556], [1.382, -0.355, 19.023], [10.113, 4.825, 24.509], [9.961, 5.673, 17.403], [8.66, 1.03, 20.582], [3.453, 1.177, 20.594], [2.094, 6.576, 22.747], [2.095, -0.425, 22.75], [0.432, 8.325, 20.947], [6.229, 1.318, 23.042], [5.434, 9.555, 17.15], [0.977, 8.325, 23.036], [7.83, 2.958, 18.622], [3.376, -0.672, 19.932], [10.108, 8.325, 24.511], [0.98, 1.324, 23.038], [2.419, 1.324, 24.567], [9.603, 7.466, 16.358], [8.756, 6.442, 18.837], [0.366, 3.96, 18.205], [6.221, 1.497, 20.884], [4.855, 8.32, 24.509], [8.817, 3.069, 24.139], [4.861, 1.32, 24.515], [4.862, 4.824, 24.515], [7.665, 8.321, 24.574], [2.095, 3.074, 22.752], [6.247, 4.314, 20.804], [6.581, 2.032, 17.452], [10.066, 3.07, 22.553], [0.765, 3.422, 20.011], [2.396, 9.898, 15.558], [7.488, 9.413, 15.646], [5.308, 0.826, 16.279], [9.328, 3.808, 12.595], [6.173, 6.527, 19.54], [-0.064, 8.174, 13.982], [0.126, 1.444, 12.078], [7.332, 4.2, 13.988], [1.949, 1.597, 17.113], [6.639, 0.722, 14.228], [6.598, 7.034, 14.892], [0.57, 3.408, 14.466], [2.829, 3.921, 19.883], [1.226, 5.527, 16.063], [1.72, -0.079, 17.154], [1.429, 4.889, 14.47], [4.987, 2.637, 18.525], [3.323, 9.637, 17.82], [0.587, 5.704, 13.175], [7.798, 2.284, 15.762], [3.699, 4.078, 17.094]]}, "run_times": ["melt and quench of 2 cells with the learned potential PET-MAD, 64 runs (165 atoms): 2,570 to 5,866 s each on 4 vCPUs (AMD EPYC, Intel Xeon).", "r²SCAN relaxation, 127 runs (165 atoms): 171 to 1,228 s each on 16 vCPUs (AMD EPYC, Intel Xeon).", "HSE06 single point, 4 runs (165 atoms): 699 to 2,235 s each on 16 vCPUs (AMD EPYC, Intel Xeon)."]}